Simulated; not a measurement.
{"formula": "K2NpTaO6", "space_group": "Fm-3m", "property": "magnetic ground state among collinear orders", "method": {"name": "r²SCAN+U (U = 1 eV on Np)", "program": "dft", "known_error": "Our tests don't give its error for the magnetic order of a compound of Np or Pu, and it can choose the wrong order, or give one to a crystal that really has none."}, "notes": ["The moments are spins alone, and a site's is that within a sphere whose radius is about 0.4 of its atom's shortest bond.", "The values with spin–orbit coupling rest on a further run, with no atom moved and the spins started along c. All the others leave it out. A small change in an actinide's spin doesn't show that the coupling matters little.", "The moments on neptunium are the spins alone, without the orbital moment, which opposes the spin and is usually as large or larger. The real moments on neptunium, and their order, may be quite different, or they may vanish.", "With spin–orbit coupling a gap in r²SCAN+U is usually too narrow, so it needn't be nearer the real one than the gap without."], "caution": "Some of these results are doubtful; see the notes after them.", "structure": {"cell": {"a": 8.279}, "sites": [["K", "8c", 0.25, 0.25, 0.25], ["Np", "4a", 0, 0, 0], ["Ta", "4b", 0.5, 0.5, 0.5], ["O", "24e", 0.2593, 0, 0]], "relaxed_in": "r²SCAN+U (U = 1 eV on Np)", "starting_structure": "a calculated one from the Alexandria database"}, "values": {"magnetic_order": "antiferromagnetic", "kind_of_order_is_decided_in_this_method": true, "net_moment_μB_per_formula_unit": 0.0, "site_moments_μB": {"Np": [1.84, -1.84], "O": [0.03, -0.03]}, "with_spin_orbit": {"sizes_of_spin_moments_μB": {"Np": 1.7}}, "without_it_on_the_same_k_points": {"sizes_of_spin_moments_μB": {"Np": 1.84}}, "list_of_orders": [{"order": "the ground state's order (spins opposed in none of the Np–Np pairs at 5.84 Å and all at 5.87 Å)", "energy_meV_per_magnetic_atom": -3.3}, {"order": "spins opposed in 2/3 of the Np–Np pairs at 5.84 Å and 1/3 at 5.87 Å", "energy_meV_per_magnetic_atom": -1.9}, {"order": "spins opposed in 2/3 of the Np–Np pairs at 5.84 Å and 2/3 at 5.87 Å", "energy_meV_per_magnetic_atom": 0.0}, {"order": "parallel spins", "energy_meV_per_magnetic_atom": 0}]}, "ground_state": {"method": "r²SCAN+U", "program": "dft", "energy_above_hull_meV_per_atom": 35}, "notes_on_the_results": {"notes": ["By their coarse meshes of k-points, the list's energies can be several meV off.", "Spins are opposed in half of the Np–Np pairs at 5.85 Å and in all at 8.28 Å. The spins form alternating (111) layers, 4.8 Å apart.", "This is the lowest state found from five collinear starts. The list's distances and energies, per Np, are from rougher runs with fewer k-points, on the structure relaxed from parallel spins. With the full k-points, and relaxed only where that promised a gain, this state lies 3.3 meV per Np below parallel spins. Relaxing this order promised next to no gain, so its structure is the one to which the parallel start relaxed. The list leaves out the state without moments, which lies at +711.", "An order of the f orbitals strains the crystal by up to 0.5%, which is averaged out in the structure that is given.", "The electrons with a U may settle in several states, and this is the lowest that a search found in this cell. The orbitals with a U have less symmetry than the starting structure, and the atoms were free to follow. A run that starts from free atoms' orbitals, with high parallel spins, ends instead in a metal. That lies 59 meV per atom above the lowest state that a search of the orbitals finds, with both on a starting guess that a learned potential had relaxed and DFT hadn't."]}}